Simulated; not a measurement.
{"film": "organosilicate glass (SiCOH) with one methyl group to three Si", "guest": "Mg", "method": "Plane-wave PAW DFT in our DFT code, at Γ, in fixed periodic cells with one added atom of the guest. Many starts were proposed by a learned potential, and r²SCAN found every structure here, with a cutoff of 330 eV, coarse grids and a held total spin. Energies are single points at those structures, with a free spin and the program's search for lower electronic states, in r²SCAN, r²SCAN+rVV10 and PBEsol at 570 eV, and in HSE06 and DD-PBE0 at 510 eV. (The cutoffs are smooth, and the program's warnings quote their upper ends, 10% higher.) Another method may prefer another site, spin or path than r²SCAN's. DD-PBE0 is PBE0 with 1/ε∞ of exact exchange, here 0.48. A full shell with a wide gap was tested for a magnetic state only in r²SCAN. There is no spin–orbit coupling, and no thermal or zero-point term. A cell's highest filled and lowest empty Kohn–Sham levels are given where they lie at the guest, shifted for its images, which can put them outside the gap.", "cells": "The film is modelled by 5 periodic cells, with no surface, which were chosen from 12 for a low energy and a wide gap. Each was built from chosen groups, with no dangling bond, by Wooten, Winer and Weaire's bond switching on our own rough springs, at a chosen 1.72 g/cm³, so its chemistry is assumed, and a deposited film has more defects. The learned potential PET-MAD-S 1.6 then relaxed each, with or without a brief anneal, and kept whichever of 60 or more local disturbances lowered it, and r²SCAN+rVV10 relaxed it to zero stress. This record uses 3 of them.", "check_against_measurements": "We found no measured energy of solution or charge level to check these against. Ten ions' bonds in silica, two silicate glasses and As₂Se₃ were a mean of 3.7% from those in X-ray absorption, and mostly too long, which missed our mark of 3%. The measured ions have compensating charges nearby, which these lack, and six are in a glass of another composition.", "known_errors": "Cells scatter by a median 0.14 eV, and in 10 trials another seed's first search moved the stablest energy by a mean of 0.15 eV (each about 6% of a typical one), and at worst by 0.65 eV. In cells four times as large, 9 energies at charge +1 moved by a mean of 0.02 eV (about 1%), 16 at +2 by 0.10 eV (2%), and 10 at higher charges by 0.25 eV (5%), and at worst by 0.53 eV. About a tenth of charged sites have a potential that is centred away from the guest, and can be further off. VASP's r²SCAN, at the same structures, differed from 21 energies of solution by a mean of 0.04 eV (1.5%). A search twice as hard found a site over 0.1 eV lower for 16 of 81 charges, and ended that much higher for 3. Real films have rarer and deeper sites, and other defects, than a few small cells do, and their density may differ.", "film_alone": {"atoms_in_a_cell": {"Si": 30, "C": 10, "O": 55, "H": 30}, "density_g_per_cm3": 1.79, "r²SCAN_permittivity_at_Γ_as_a_median_of_three_cells": {"static": 3.27, "optical": 2.07}, "gap_at_Γ_eV": {"r²SCAN": 6.36, "r²SCAN+rVV10": 6.22, "PBEsol": 5.68, "HSE06": 7.25, "DD-PBE0": 10.12}}, "definitions": "An energy of solution is that of moving one atom from its own crystal (hcp Mg, relaxed in each semilocal method on a dense mesh), or from the vacuum, to the lowest site found in a cell. Any electrons go to or from the middle of that method's gap. A real contact sets another Fermi level, and each eV higher adds the charge × 1 eV, so a negative energy needn't mean that the metal dissolves. A charge is the whole cell's, and needn't be the guest's oxidation state. Its images are corrected by Kumagai and Oba's scheme. Charges from 0 to +2 were tried. A learned potential relaxed over 100 starts in a cell, in its voids and its bonds, and at each charge r²SCAN relaxed the lowest few and some others. The guest replaces no atom, so a slow reaction with the film could end lower. A charge has values only if r²SCAN leaves no loose electron, hole or spin in the film in at least half of the cells, though the film's own bonds may take up or give a pair of electrons. A level under 0 or over the gap lies in a band. Two of the film's atoms count as bonded up to 0.33 Å over their covalent radii's sum, unless both are Si, Ge, B or P and they share two or more N, O or C neighbours. A bond is listed as broken or made only if their distance also changes by over 0.5 Å, and a metal's contacts with metals, Si or Ge aren't listed.", "stablest_charge_at_mid-gap": {"r²SCAN": "+2", "r²SCAN+rVV10": "+2", "PBEsol": "+2", "HSE06": "+2", "DD-PBE0": "+2"}, "its_mean_energy_of_solution_eV": {"from_its_crystal": {"r²SCAN": 0.48, "r²SCAN+rVV10": 0.25, "PBEsol": 0.5}, "from_the_free_atom": {"r²SCAN": -1.23, "r²SCAN+rVV10": -1.56, "PBEsol": -1.21, "HSE06": -1.42, "DD-PBE0": -2.14}}, "mean_charge_levels_over_the_valence_edge_eV": {"r²SCAN": {"+2/0": 3.28}, "r²SCAN+rVV10": {"+2/0": 3.29}, "PBEsol": {"+2/0": 2.98}, "HSE06": {"+2/0": 4.02}, "DD-PBE0": {"+2/0": 5.86}}, "methods_agree_on": {"the_stablest_charge": true, "the_sign_from_its_crystal": true, "the_sign_from_the_free_atom": true}, "by_charge": {"0": {"mean_from_its_crystal_eV": {"r²SCAN": 0.68, "r²SCAN+rVV10": 0.6, "PBEsol": 0.77}, "mean_from_the_free_atom_eV": {"r²SCAN": -1.03, "r²SCAN+rVV10": -1.21, "PBEsol": -0.94, "HSE06": -0.62, "DD-PBE0": -0.55}, "r²SCAN_lowest_sites": {"cell 1": {"from_its_crystal_eV": 0.77, "film's_bonds_changed": {"broken": {"Si–O": 1, "C–H": 1}, "made": {"Si–H": 1}}, "neighbours_Å": "O 1.87, C 2.11, O 2.17, O 2.42, O 2.53", "guest's_Bader_charge_e": 1.72, "cell's_moment_μB": 0, "highest_filled_level": {"over_the_film's_valence_edge_eV": 2.04, "share_on_the_guest": 0.13}, "atoms_within_3.6_Å_of_the_guest_xyz": "O 1.07 1.39 0.64; C -0.17 -1.99 0.67; O -1.40 1.27 -1.07; O -0.19 -0.38 -2.38; O -1.81 1.11 1.38; H -0.91 -1.97 1.47; H -0.56 -2.67 -0.08; Si -2.18 2.05 0.12; Si -0.99 1.04 -2.64; Si 1.32 2.21 1.97; Si 1.39 -2.66 1.24; Si -1.32 1.15 2.96; Si -0.29 -1.94 -2.96"}, "cell 2": {"from_its_crystal_eV": 0.54, "film's_bonds_changed": {"broken": {"Si–O": 1}}, "neighbours_Å": "O 1.86, O 2.02, O 2.05, O 2.22, O 2.41", "guest's_Bader_charge_e": 1.77, "cell's_moment_μB": 0, "highest_filled_level": {"over_the_film's_valence_edge_eV": 2.64, "share_on_the_guest": 0.01}, "atoms_within_3.6_Å_of_the_guest_xyz": "O 0.16 -1.36 -1.26; O -1.29 1.46 -0.52; O 1.20 1.56 -0.57; O 0.71 -0.51 2.05; O -1.55 -1.25 1.37; Si -0.13 2.68 -1.19; Si -0.33 -1.78 2.34; Si 0.84 -1.54 -2.67; Si -2.94 1.58 -0.51; Si 2.74 1.68 -1.10; O -3.39 0.46 0.59; Si -2.94 -0.48 1.80; O -0.21 2.14 -2.78; O 3.36 0.19 -1.21; Si 1.94 0.03 3.02"}, "cell 3": {"from_its_crystal_eV": 0.75, "film's_bonds_changed": {"broken": {"Si–O": 1}}, "neighbours_Å": "O 1.85, O 2.10, O 2.10, O 2.15, O 2.26, O 2.28", "guest's_Bader_charge_e": 1.77, "cell's_moment_μB": 0, "highest_filled_level": {"over_the_film's_valence_edge_eV": 2.4, "share_on_the_guest": 0.0}, "atoms_within_3.6_Å_of_the_guest_xyz": "O -1.15 -0.85 -1.18; O 1.73 -0.47 -1.09; O 0.37 -1.18 1.70; O -0.98 1.84 0.54; O 1.89 0.69 1.03; O 0.88 1.80 -1.10; Si 2.41 1.09 -0.63; Si 1.95 -0.72 1.84; Si -0.43 2.67 -0.81; Si -1.42 -0.70 -2.72; Si -0.88 -2.08 2.36; O -2.17 -1.14 2.16; Si 2.31 -1.77 -1.84; Si -1.62 2.34 1.97; O -1.60 2.55 -1.91; O -0.11 -0.18 -3.59"}}}, "+1": {"mean_from_its_crystal_eV": {"r²SCAN": 0.86, "r²SCAN+rVV10": 0.68, "PBEsol": 0.94}, "mean_from_the_free_atom_eV": {"r²SCAN": -0.85, "r²SCAN+rVV10": -1.13, "PBEsol": -0.78, "HSE06": -0.76, "DD-PBE0": -1.14}, "r²SCAN_lowest_sites": {"cell 1": {"from_its_crystal_eV": 0.69, "charge_correction_in_that_eV": 0.46, "film's_bonds_changed": "none", "neighbours_Å": "O 2.09, O 2.12, O 2.23, O 2.35", "guest's_Bader_charge_e": 1.12, "cell's_moment_μB": 1.0, "guest's_Hirshfeld_moment_μB": 0.56, "highest_filled_level": {"over_the_film's_valence_edge_eV": 3.14, "share_on_the_guest": 0.52}, "atoms_within_3.6_Å_of_the_guest_xyz": "O -0.81 1.10 -1.57; O 1.97 -0.78 0.09; O -0.04 -1.22 -1.86; O 1.70 1.58 -0.39; Si -0.76 -0.05 -2.75; Si 2.89 0.58 0.10; H -1.42 -2.25 1.74; Si 2.25 -2.40 0.25; O 1.26 -0.52 3.03; O 1.07 -3.14 -0.56; Si -1.20 2.73 -1.59; Si 0.05 -2.89 -1.81; H -1.96 2.82 0.73; Si 1.44 3.20 -0.31"}, "cell 2": {"from_its_crystal_eV": 0.89, "charge_correction_in_that_eV": 0.46, "film's_bonds_changed": "none", "neighbours_Å": "O 2.10, O 2.27, O 2.37", "guest's_Bader_charge_e": 1.08, "cell's_moment_μB": 1.0, "guest's_Hirshfeld_moment_μB": 0.65, "highest_filled_level": {"over_the_film's_valence_edge_eV": 2.58, "share_on_the_guest": 0.62}, "lowest_empty_level": {"over_the_film's_valence_edge_eV": 4.27, "share_on_the_guest": 0.45}, "atoms_within_3.6_Å_of_the_guest_xyz": "O -0.60 0.90 1.80; O 1.08 1.50 -1.31; O 1.27 -0.71 1.87; Si 0.63 0.46 2.84; O 1.13 -0.45 -3.09; H 2.71 -1.86 -0.64; H 1.45 -3.01 -0.16; Si 1.93 0.83 -2.60; Si -1.97 1.76 2.21; Si 0.99 3.18 -1.08; O -0.32 3.48 -0.23; C 2.42 -2.61 0.11; Si 2.45 -1.92 1.81"}, "cell 3": {"from_its_crystal_eV": 0.99, "charge_correction_in_that_eV": 0.49, "film's_bonds_changed": "none", "neighbours_Å": "O 2.15, O 2.17, O 2.25", "guest's_Bader_charge_e": 1.1, "cell's_moment_μB": 1.0, "guest's_Hirshfeld_moment_μB": 0.62, "highest_filled_level": {"over_the_film's_valence_edge_eV": 3.0, "share_on_the_guest": 0.59}, "lowest_empty_level": {"over_the_film's_valence_edge_eV": 4.64, "share_on_the_guest": 0.39}, "atoms_within_3.6_Å_of_the_guest_xyz": "O 0.36 -2.04 0.56; O -2.06 -0.21 0.67; O 1.71 -0.93 -1.13; Si 1.92 -2.14 -0.01; O -2.18 -0.35 -1.89; Si -3.06 0.12 -0.62; H -0.42 2.69 -1.83; O -1.22 -1.77 2.55; H 0.03 -2.42 -2.35; Si -2.49 -0.87 2.13; H 0.39 3.35 -0.40; Si -0.40 -2.91 1.75; H 2.30 2.08 -1.45; H -1.37 3.14 -0.41; O 2.95 -1.54 1.09; Si 3.00 -0.21 -1.92"}}}, "+2": {"mean_from_its_crystal_eV": {"r²SCAN": 0.48, "r²SCAN+rVV10": 0.25, "PBEsol": 0.5}, "mean_from_the_free_atom_eV": {"r²SCAN": -1.23, "r²SCAN+rVV10": -1.56, "PBEsol": -1.21, "HSE06": -1.42, "DD-PBE0": -2.14}, "r²SCAN_lowest_sites": {"cell 1": {"from_its_crystal_eV": 0.62, "charge_correction_in_that_eV": 1.88, "film's_bonds_changed": "none", "neighbours_Å": "O 2.11, O 2.13, O 2.15, O 2.15, O 2.17", "guest's_Bader_charge_e": 1.79, "cell's_moment_μB": 0, "atoms_within_3.6_Å_of_the_guest_xyz": "O 1.81 0.25 1.06; O -0.96 1.33 1.35; O -0.48 1.83 -1.00; O -1.61 -1.38 -0.38; O 0.58 0.01 -2.09; H 0.37 -2.56 0.50; Si -1.36 2.48 0.21; Si 0.06 1.55 -2.53; Si 2.45 -1.32 1.27; O -1.58 -1.51 2.16; C 1.12 -2.59 1.29; Si -2.62 -1.67 0.94; Si -2.03 -1.67 -1.98; Si -0.35 1.59 2.90; Si 0.79 -1.42 -2.94; Si 2.32 1.79 1.69; O -0.08 0.12 3.51; O -0.68 -2.12 -2.75; H 0.62 -2.70 2.25; H 1.74 3.10 -0.33; O -2.58 -0.25 -2.48; O 1.86 -2.26 -2.09"}, "cell 2": {"from_its_crystal_eV": 0.21, "charge_correction_in_that_eV": 1.86, "film's_bonds_changed": "none", "neighbours_Å": "O 2.08, O 2.09, O 2.11, O 2.15, O 2.16", "guest's_Bader_charge_e": 1.79, "cell's_moment_μB": 0, "atoms_within_3.6_Å_of_the_guest_xyz": "O 1.17 -1.69 -0.36; O -1.61 -1.09 0.76; O 1.54 0.51 -1.35; O -1.29 -0.57 -1.62; O 0.44 0.84 1.94; O -1.17 2.42 0.82; Si -2.56 -1.04 -0.63; Si 2.44 -0.91 -1.13; Si 0.05 2.48 1.88; Si -1.16 -2.25 1.92; Si 1.25 1.48 -2.70; O -0.28 -1.42 3.00; Si 0.44 -0.04 3.38; Si 0.83 -3.30 -0.10; Si -0.93 -0.49 -3.25; O -0.09 0.88 -3.38; O -0.16 -3.29 1.19"}, "cell 3": {"from_its_crystal_eV": 0.61, "charge_correction_in_that_eV": 1.9, "film's_bonds_changed": "none", "neighbours_Å": "O 2.07, O 2.09, O 2.10, O 2.13, O 2.18", "guest's_Bader_charge_e": 1.78, "cell's_moment_μB": 0, "atoms_within_3.6_Å_of_the_guest_xyz": "O 0.92 1.85 0.08; O 1.35 -0.65 -1.46; O 0.13 -1.27 1.66; O -1.54 1.06 -1.01; O -0.67 1.06 1.78; Si -0.94 -0.37 2.60; Si 0.46 2.27 1.61; Si -0.98 1.39 -2.58; Si 2.89 0.04 -1.15; O 3.13 -0.11 0.43; O -0.47 -0.03 -3.17; Si 1.51 2.54 -1.32; Si 0.84 -0.97 -3.06; O -2.40 -0.88 2.15; O 0.31 2.35 -2.39; Si -2.85 1.92 -0.27; Si 1.08 -2.63 2.07; O 2.76 1.58 -1.64"}}}}, "run_times": ["the guest's starting places, by geometry alone, 3 runs: 11 to 12 s each on 4 vCPUs (AMD EPYC).", "relaxations with a learned potential, and not DFT, 18 runs (126 atoms): 6 to 46 s each on one shared H100.", "relaxations at each charge, in r²SCAN at the searches' cutoff, in our DFT code, 3 runs (126 atoms): 1,487 to 2,760 s each on 8 vCPUs (Intel Xeon).", "single points in r²SCAN, then r²SCAN+rVV10, then PBEsol, with the search for lower states, in our DFT code, 12 runs (125 to 126 atoms): 50 to 384 s each on 8 vCPUs (AMD EPYC, AMD EPYC 9755, Intel Xeon).", "single points in HSE06, then DD-PBE0, with the search for lower states, in our DFT code, 3 runs (125 atoms): 14 to 23 s each on one H200.", "single points in HSE06, then DD-PBE0, with the search for lower states, in our DFT code, 9 runs (126 atoms): 127 to 831 s each on 16 vCPUs (AMD EPYC, AMD EPYC 9755, Intel Xeon).", "relaxations of the film with the guest taken out, in r²SCAN at the searches' cutoff, in our DFT code, 3 runs (125 atoms): 199 to 604 s each on 4 vCPUs (AMD EPYC, Intel Xeon).", "single points in r²SCAN, with the search for lower states, in our DFT code (125 atoms): 88 s on 8 vCPUs (Intel Xeon).", "the free atom in r²SCAN, in our DFT code (1 atoms): 39 s on 8 vCPUs (AMD EPYC).", "the free atom in r²SCAN+rVV10, in our DFT code (1 atoms): 51 s on 8 vCPUs (AMD EPYC).", "the free atom in PBEsol, in our DFT code (1 atoms): 7 s on 8 vCPUs (AMD EPYC).", "the free atom in HSE06, in our DFT code (1 atoms): 27 s on 8 vCPUs (AMD EPYC).", "the free atom in DD-PBE0, in our DFT code (1 atoms): 27 s on 8 vCPUs (AMD EPYC).", "the guest's own crystal, relaxed in r²SCAN, in our DFT code (2 atoms): 18 s on 8 vCPUs (AMD EPYC).", "the guest's own crystal, relaxed in r²SCAN+rVV10, in our DFT code (2 atoms): 13 s on 8 vCPUs (AMD EPYC).", "the guest's own crystal, relaxed in PBEsol, in our DFT code (2 atoms): 9 s on 8 vCPUs (AMD EPYC)."]}